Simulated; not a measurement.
{"formula": "Fe2Pt9Ga", "space_group": "P4/mmm", "property": "Bader charges", "method": {"name": "r²SCAN, with Bader's analysis of the density", "program": "our DFT code", "known_error": "In our tests on over 100 crystals, our DFT code's and VASP's mean charges of an element differed by 0.01 e in the median, and by about 0.3 e at most, in perchlorates, where our DFT code's match a calculation with all the electrons."}, "notes": ["A Bader charge is not an oxidation state: in a salt it's usually smaller, and in an alloy it also counts how the atoms share the space.", "Our own script averages the atoms' charges, and gives any maximum of the density on a bond between two like atoms of a non-metal or metalloid to those atoms.", "Electrons between the atoms, as in an electride, count as an atom's unless the density has a maximum there.", "The values leave out spin–orbit coupling.", "The remaining notes are on the crystal's structure and ground state.", "r²SCAN puts the magnetic metals Cr, Fe and Co too low in energy beside many of their compounds, so one that has been made can seem unstable, most of all where that element is among its competing phases.", "r²SCAN can give a metal moments that are too large, or that the real one lacks, and can choose the wrong order."], "caution": "The crystal's structure or ground state is in some doubt; see the notes after the results.", "structure": {"cell": {"a": 3.885, "c": 11.723}, "sites": [["Fe", "2g", 0, 0, 0.3332], ["Pt", "1c", 0.5, 0.5, 0], ["Pt", "2e", 0, 0.5, 0.5], ["Pt", "2h", 0.5, 0.5, 0.3339], ["Pt", "4i", 0, 0.5, 0.169], ["Ga", "1a", 0, 0, 0]], "relaxed_in": "r²SCAN", "starting_structure": "a calculated one from the Alexandria database"}, "values": {"mean_charges_e": {"Fe": 1.06, "Pt": -0.35, "Ga": 0.98}, "mean_basin_volumes_Å3": {"Fe": 9.5, "Pt": 16.4, "Ga": 10.3}}, "ground_state": {"method": "r²SCAN", "program": "our DFT code", "energy_above_hull_meV_per_atom": 6, "magnetic_order": "antiferromagnetic"}, "notes_on_the_results": {"notes": ["The remaining notes are on the crystal's structure and ground state.", "In its magnetic order, a distortion strains the crystal by up to 0.4%, which is averaged out in the structure that is given."]}, "run_times": {"this_property": ["Our DFT code, r²SCAN single point with Bader charges (24 atoms, 320 k-points, spin-polarised): 2.1 min on 16 vCPUs (AMD EPYC)."]}}